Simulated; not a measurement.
{"formula": "PbNp2O8", "space_group": "C2/m", "property": "Bader charges", "method": {"name": "r²SCAN, with Bader's analysis of the density", "program": "our DFT code", "known_error": "In our tests on over 100 crystals, our DFT code's and VASP's mean charges of an element differed by 0.01 e in the median, and by about 0.3 e at most, in perchlorates, where our DFT code's match a calculation with all the electrons."}, "notes": ["Sites are numbered by element in the order of the structure's list, and are given only where an element's atoms differ by 0.05 e or more.", "A Bader charge is not an oxidation state: in a salt it's usually smaller, and in an alloy it also counts how the atoms share the space.", "Our own script averages the atoms' charges, and gives any maximum of the density on a bond between two like atoms of a non-metal or metalloid to those atoms.", "The values leave out spin–orbit coupling.", "The remaining notes are on the crystal's structure and ground state.", "The ground state's two gaps alone don't show whether spin–orbit coupling has inverted the bands.", "Where empty 5f levels set the gap, that in r²SCAN can be far narrower than a hybrid functional's, and we haven't tested it against measurement.", "With spin–orbit coupling a gap in r²SCAN is usually too narrow, unless the bands are inverted, so it needn't be nearer the real one than the gap without."], "values": {"mean_charges_e": {"Pb": 1.58, "Np": 2.94, "O": -0.93}, "charges_of_unlike_sites_e": {"O1": -0.87, "O2": -0.85, "O3": -1.0}, "mean_basin_volumes_Å3": {"Pb": 23.2, "Np": 13.8, "O": 15.6}}, "structure": {"cell": {"a": 9.296, "b": 6.791, "c": 5.735, "beta": 102.6}, "sites": [["Pb", "2a", 0, 0, 0], ["Np", "4i", 0.2972, 0, 0.5407], ["O", "4i", 0.2077, 0, 0.7899], ["O", "4i", 0.3948, 0, 0.3007], ["O", "8j", 0.1375, 0.2034, 0.3429]], "relaxed_in": "r²SCAN", "starting_structure": "a calculated one from the Alexandria database"}, "ground_state": {"method": "r²SCAN", "program": "our DFT code", "energy_above_hull_meV_per_atom": 125, "magnetic_order": "none"}, "run_times": {"this_property": ["Our DFT code, r²SCAN single point with Bader charges (11 atoms, 245 k-points): 71 s on 4 vCPUs (Intel Xeon)."]}}